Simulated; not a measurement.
{"formula": "Na2FeGeS4", "space_group": "I-4", "property": "band gap", "method": {"name": "HSE06, without phonons or spin–orbit coupling", "program": "dft", "known_error": "In our tests on 44 magnetic insulators of 3d metals, HSE06 missed the measured gap, mostly an edge of absorption, by 0.7 eV on average, and was usually too wide."}, "notes": ["The least direct gap is taken within one spin.", "HSE06's band edges were sought on its k-mesh, at points where the ground state's bands lie at or near their edges, and where its own levels pointed to a narrower gap. So a place that symmetry doesn't fix is usually taken from those bands, and is only rough.", "HSE06 can open a false gap in a magnetic chalcogenide, pnictide or intermetallic compound of V, Cr, Fe, Co or Ni that is really a metal, or make a real gap far too wide: in one of our tests three times the measured one.", "Excitations within a partly filled d shell can absorb light far below this gap.", "Coordinates of k are in the reciprocal axes of the conventional cell.", "The remaining notes are on the crystal's structure and ground state.", "r²SCAN can choose the wrong magnetic order, or give one to a crystal that really has none."], "values": {"band_gap_eV": 2.8, "gap_type": "indirect", "valence_top_at": "near k = (0.22, 0.32, 0)", "conduction_bottom_at": "zone-boundary point k = (0.5, 0.5, 0)", "least_direct_gap_eV": 2.84, "least_direct_gap_at": "zone-boundary point k = (0.5, 0.5, 0)"}, "structure": {"cell": {"a": 6.299, "c": 9.27}, "sites": [["Na", "2a", 0, 0, 0], ["Na", "2c", 0, 0.5, 0.25], ["Fe", "2b", 0, 0, 0.5], ["Ge", "2d", 0, 0.5, 0.75], ["S", "8g", 0.1827, 0.2612, 0.6221]], "relaxed_in": "r²SCAN", "starting_structure": "a calculated one from the Alexandria database"}, "ground_state": {"method": "r²SCAN", "program": "dft", "energy_above_hull_meV_per_atom": 17, "band_gap_eV": 0.77, "magnetic_order": "ferromagnetic"}, "notes_on_the_results": {"notes": ["Both edges belong to the minority spin."]}, "run_times": {"this_property": ["HSE06 single point with band energies (8 atoms, 4×4×4 k-mesh, bands at 3 k-points, spin-polarised): 74 s on 16 vCPUs (Intel Xeon)."]}}